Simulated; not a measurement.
{"material": "amorphous SiO₂/largely crystalline HfO₂ with an oxide layer of 75% Pr and 25% P", "family": "dipole layers between amorphous silica and largely crystalline hafnia", "design": {"dopant": "Pr", "codopant": "P", "share": 25}, "added_cations_1e14_per_cm2": {"P": 1.81, "Pr": 5.44}, "method": "Learned potentials made this structure. NEP89 quenched the two films, and PET-MAD relaxed them, and then, with every mass set to 25 u, melted the middle of the stack at 5000 K, held it at 3200 K for 4.5 ps, cooled it to 1400 K in 9 ps and then to 100 K, and relaxed it. r²SCAN in our DFT code at 500 eV (PAW, Γ point, dipole correction) then relaxed it for up to 12 steps, towards 0.12 eV/Å. Atoms tagged 0 stayed where the potentials put them, and those tagged 2 moved as one body. The undoped stacks' and crystalline oxides' values were calculated beforehand in our DFT code, with the same PAW files. A threshold shift is the vacuum step of a blank, which is the same stack with a layer of HfO₂, less this stack's. The learned potential is poor for open 4f shells, so it melted La in place of Pr, and only the DFT relaxation tells the two apart. There Pr is trivalent, with its 4f electrons held in the core, so their levels are left out of the gap. In trials with P alone, no chain of bonds joined the silica to the hafnia in 3 of 16 cells. The shift of such a cell is that of two separate faces with the oxide between them, and not of a bonded gate stack.", "check_against_measurements": "This method missed its check: for six elements, differences between mean shifts were 0.32 V off, where 0.25 was allowed and predicting no change gives 0.44. That supports a large change's direction, and not its size. The other quantities are unchecked. No measured shift was compared for P. No measured shift was compared for Pr.", "limits": "There is no silicon channel, gate metal or fixed charge, and the layer was put at the interface by hand. The potentials have no explicit long-range electrostatics. PET-MAD's energies favour large dipoles more than r²SCAN's do, so it probably exaggerates differences between layers. The slab's free faces can set its gap. The melt's height is fixed by an assumed volume for each oxide, which the added thickness mostly repeats.", "note": "This is one small glass. Its step scatters from glass to glass by 0.6 to 1.2 V, depending on the layer, so only the mean of many is a prediction. A state's shares are as our DFT code divides it among the atoms, and another division would give other shares.", "caution": "Some of these results are doubtful; see the notes after them.", "zero_of_the_shifts": "The blank only adds HfO₂ to HfO₂, which should shift nothing, yet its vacuum step lies 0.26 ± 0.05 V from that of the stack with no layer, for an unknown cause. So the zero of these shifts is unsure by about that much, and those from the blank were mostly more negative than the measured ones.", "threshold_shift_of_all_cells_V": {"mean": -0.484, "standard_error": 0.085, "cells": 127, "mean_from_the_stack_with_no_layer": -0.223}, "r2SCAN": {"vacuum_step_hafnia_less_silica_eV": -0.986, "slab_gap_eV": 4.368, "highest_filled_state_shares": {"Si": 0.0, "O": 0.95, "Hf": 0.04, "Pr": 0.01, "P": 0.0}, "lowest_empty_state_shares": {"Si": 0.0, "O": 0.4, "Hf": 0.58, "Pr": 0.02, "P": 0.0}, "threshold_shift_V": -0.855, "largest_force_left_eV_per_angstrom": 0.077, "dopants": {"P": {"effective_coordination_number": 3.94, "oxygen_bond_angstrom": 1.538, "share_of_its_oxygens_on_Si": 0.12, "share_of_its_oxygens_on_Hf": 0.5}, "Pr": {"effective_coordination_number": 5.21, "oxygen_bond_angstrom": 2.411, "share_of_its_oxygens_on_Si": 0.32, "share_of_its_oxygens_on_Hf": 0.64}}, "Si_O_Si_bridges": 44, "oxygens_on_one_Si": 8, "O_O_bonds": 0}, "structure_from_the_learned_potentials": {"cell_angstrom": [10.5, 10.5, 30.0], "elements": "Si O O O O Si Si O O O Si O Si O O Si Si O Si Si O O O O O O O Si O O Si O O O O O O O Si O Si Si O O Si O Si O O O O Si O O O O Si O O O Si O O Si O O Si O O Si Si Si O O O O Hf O O Hf Hf O O O O O Hf O O O O O Hf O O O Hf O O O O O O Hf O O Hf Hf Hf O O O O O Hf O O Hf Hf Hf O O Hf O O Hf O O O O Hf Hf O O Hf O Hf O Hf Hf O Hf Hf O Pr O O Pr O Pr O O O O O P P Pr O O O O Pr O O Pr", "tags": "1111101001001000110101010100110100111100100110101001001000011110010110111121112112111211121211222122111121221212211111122222212121221122221222221111111111111111111111", "positions_angstrom": [[10.171, 1.553, 15.05], [7.944, 9.626, 12.28], [2.79, 9.094, 11.282], [10.499, 8.915, 11.485], [6.786, 2.666, 13.539], [1.683, 9.349, 6.016], [9.041, 7.13, 9.571], [3.358, 4.165, 8.611], [4.925, 0.256, 5.773], [8.463, 8.595, 9.882], [9.61, 0.079, 6.2], [5.833, 0.377, 8.24], [4.227, 1.719, 11.411], [0.012, 7.313, 8.892], [5.95, 8.423, 5.444], [5.747, 9.278, 8.51], [8.814, 1.916, 9.987], [1.483, 3.024, 11.707], [7.364, 8.308, 6.288], [6.799, 3.029, 11.977], [2.105, 6.207, 7.859], [10.158, 4.646, 12.201], [8.967, 1.576, 6.022], [0.891, 2.23, 14.148], [4.511, 8.769, 7.564], [5.308, 8.876, 9.984], [7.072, 8.589, 7.871], [4.584, 9.181, 5.97], [9.366, 0.456, 10.346], [1.244, 0.421, 12.376], [1.116, 0.447, 8.321], [5.329, 2.877, 11.341], [8.209, 4.13, 6.712], [3.106, 8.949, 5.292], [9.226, 0.501, 14.38], [9.189, 2.882, 15.424], [7.702, 2.029, 11.132], [4.876, 0.213, 11.686], [8.014, 2.541, 6.944], [8.266, 6.064, 8.612], [8.996, 9.539, 11.099], [0.682, 6.831, 7.487], [0.907, 7.991, 6.409], [2.602, 6.665, 13.044], [4.418, 9.188, 11.296], [1.533, 2.036, 8.306], [1.732, 1.88, 12.807], [8.243, 2.182, 8.516], [1.299, 4.98, 9.994], [2.145, 10.183, 7.328], [6.48, 2.259, 6.536], [1.33, 9.79, 11.234], [10.131, 0.107, 7.757], [10.202, 5.732, 6.831], [4.046, 9.654, 14.688], [7.892, 6.78, 6.119], [8.597, 5.654, 7.063], [3.987, 2.076, 7.346], [8.492, 9.428, 5.88], [9.001, 6.472, 11.031], [0.474, 3.976, 10.93], [3.507, 6.254, 10.382], [9.906, 3.103, 10.124], [5.31, 1.259, 6.977], [0.48, 10.253, 5.322], [3.481, 1.839, 9.972], [3.064, 2.584, 8.544], [1.343, 10.409, 9.774], [4.719, 7.911, 12.263], [2.675, 5.5, 9.179], [3.875, 6.458, 12.017], [8.688, 5.432, 12.19], [3.806, 0.073, 21.088], [5.698, 0.333, 18.805], [2.008, 9.337, 22.894], [3.038, 8.289, 16.848], [3.158, 7.935, 14.726], [8.586, 3.115, 20.11], [9.006, 9.337, 22.892], [1.325, 2.061, 17.858], [2.013, 0.777, 20.554], [3.758, 9.011, 24.706], [0.48, 2.119, 19.873], [9.031, 5.455, 19.031], [5.551, 5.778, 18.976], [2.004, 1.364, 22.692], [9.052, 1.151, 20.475], [5.534, 8.269, 17.854], [3.305, 2.278, 19.94], [5.507, 4.085, 22.892], [8.74, 0.266, 18.789], [9.008, 4.089, 22.896], [3.745, 4.2, 19.345], [7.052, 8.324, 20.095], [3.757, 1.318, 24.646], [0.256, 6.57, 24.657], [3.759, 10.45, 23.176], [1.735, 3.943, 18.681], [7.257, 6.569, 24.652], [2.008, 4.089, 22.891], [3.675, 5.239, 21.047], [0.477, 5.48, 20.994], [3.885, 7.953, 20.669], [4.324, 6.801, 17.447], [0.26, 3.759, 24.706], [4.542, 6.602, 15.427], [5.507, 7.865, 24.282], [0.256, 10.452, 23.177], [5.363, 1.287, 20.462], [7.256, 3.759, 24.708], [7.148, 5.548, 21.018], [0.256, 9.013, 24.705], [9.005, 1.365, 22.696], [0.884, 7.988, 19.575], [5.645, 7.071, 20.616], [4.193, 4.47, 17.252], [9.992, 3.193, 17.699], [10.41, 4.141, 19.647], [7.228, 4.465, 19.307], [9.006, 7.865, 24.283], [9.008, 6.616, 22.698], [3.758, 6.569, 24.654], [5.506, 2.613, 24.282], [5.505, 1.364, 22.696], [0.257, 1.319, 24.649], [2.26, 6.892, 20.523], [7.255, 9.01, 24.707], [1.929, 0.264, 18.551], [5.505, 6.612, 22.699], [7.399, 4.531, 11.784], [9.007, 2.614, 24.282], [2.006, 7.866, 24.286], [0.185, 10.45, 21.09], [6.728, 10.165, 16.313], [0.258, 5.204, 23.183], [5.508, 9.335, 22.89], [3.758, 5.203, 23.181], [7.258, 1.318, 24.653], [7.282, 9.461, 18.147], [7.258, 5.201, 23.18], [2.006, 6.616, 22.701], [2.007, 2.614, 24.278], [7.258, 10.452, 23.179], [3.757, 3.76, 24.706], [6.13, 4.985, 14.354], [7.653, 3.989, 17.153], [4.535, 3.384, 15.058], [7.012, 0.24, 14.006], [2.913, 6.172, 18.769], [0.522, 8.881, 17.371], [3.346, 1.878, 12.778], [8.502, 5.919, 13.691], [0.41, 0.981, 16.388], [3.061, 2.297, 16.766], [5.666, 3.191, 19.721], [3.478, 3.674, 16.091], [9.096, 3.881, 16.634], [0.552, 5.717, 14.391], [7.204, 0.532, 21.078], [9.684, 5.202, 16.22], [4.853, 5.354, 12.61], [2.239, 4.415, 15.622], [9.206, 7.427, 20.316], [1.164, 7.732, 15.178], [8.914, 8.261, 17.943], [4.37, 10.33, 16.889]]}, "structure_after_r2SCAN": {"cell_angstrom": [10.5, 10.5, 30.0], "elements": "Si O O O O Si Si O O O Si O Si O O Si Si O Si Si O O O O O O O Si O O Si O O O O O O O Si O Si Si O O Si O Si O O O O Si O O O O Si O O O Si O O Si O O Si O O Si Si Si O O O O Hf O O Hf Hf O O O O O Hf O O O O O Hf O O O Hf O O O O O O Hf O O Hf Hf Hf O O O O O Hf O O Hf Hf Hf O O Hf O O Hf O O O O Hf Hf O O Hf O Hf O Hf Hf O Hf Hf O Pr O O Pr O Pr O O O O O P P Pr O O O O Pr O O Pr", "tags": "1111101001001000110101010100110100111100100110101001001000011110010110111121112112111211121211222122111121221212211111122222212121221122221222221111111111111111111111", "positions_angstrom": [[10.378, 1.779, 14.979], [8.033, 9.638, 12.293], [2.871, 9.133, 11.252], [10.571, 8.963, 11.5], [6.839, 2.786, 13.504], [1.683, 9.349, 6.016], [9.055, 7.126, 9.57], [3.358, 4.165, 8.611], [4.925, 0.256, 5.773], [8.483, 8.584, 9.919], [9.61, 0.079, 6.2], [5.833, 0.377, 8.24], [4.346, 1.787, 11.342], [0.012, 7.313, 8.892], [5.95, 8.423, 5.444], [5.747, 9.278, 8.51], [8.839, 1.933, 9.984], [1.542, 2.914, 11.508], [7.364, 8.308, 6.288], [6.872, 3.11, 11.94], [2.105, 6.207, 7.859], [10.315, 4.632, 12.234], [8.967, 1.576, 6.022], [1.105, 2.405, 14.064], [4.511, 8.769, 7.564], [5.358, 8.864, 9.991], [7.072, 8.589, 7.871], [4.584, 9.181, 5.97], [9.403, 0.47, 10.32], [1.416, 0.432, 12.417], [1.116, 0.447, 8.321], [5.441, 2.948, 11.219], [8.209, 4.13, 6.712], [3.106, 8.949, 5.292], [9.428, 0.746, 14.296], [9.448, 3.139, 15.338], [7.77, 2.039, 11.172], [4.972, 0.28, 11.623], [8.014, 2.541, 6.944], [8.266, 6.064, 8.612], [9.058, 9.555, 11.099], [0.682, 6.831, 7.487], [0.907, 7.991, 6.409], [2.75, 6.699, 13.022], [4.494, 9.255, 11.294], [1.533, 2.036, 8.306], [1.88, 1.934, 12.733], [8.243, 2.182, 8.516], [1.31, 5.007, 9.991], [2.145, 10.183, 7.328], [6.48, 2.259, 6.536], [1.408, 9.829, 11.244], [10.131, 0.107, 7.757], [10.202, 5.732, 6.831], [4.379, 9.882, 14.566], [7.892, 6.78, 6.119], [8.597, 5.654, 7.063], [3.987, 2.076, 7.346], [8.492, 9.428, 5.88], [9.171, 6.454, 11.012], [0.518, 3.958, 10.9], [3.532, 6.288, 10.348], [9.886, 3.164, 10.097], [5.31, 1.259, 6.977], [0.48, 10.253, 5.322], [3.548, 1.833, 9.935], [3.064, 2.584, 8.544], [1.372, 10.429, 9.777], [4.77, 7.993, 12.292], [2.675, 5.5, 9.179], [3.98, 6.5, 11.959], [8.861, 5.441, 12.188], [4.188, 0.419, 20.954], [6.03, 0.667, 18.677], [2.396, 9.728, 22.751], [3.347, 8.542, 16.7], [3.465, 8.178, 14.59], [8.965, 3.467, 19.997], [9.395, 9.728, 22.749], [1.625, 2.358, 17.72], [2.398, 1.116, 20.416], [4.146, 9.402, 24.563], [0.843, 2.439, 19.721], [9.403, 5.776, 18.872], [5.907, 6.083, 18.814], [2.392, 1.755, 22.549], [9.424, 1.492, 20.332], [5.832, 8.577, 17.746], [3.678, 2.626, 19.852], [5.895, 4.476, 22.749], [9.052, 0.639, 18.648], [9.396, 4.48, 22.752], [4.106, 4.522, 19.216], [7.405, 8.658, 19.954], [4.145, 1.709, 24.503], [0.644, 6.961, 24.514], [4.147, 10.841, 23.033], [2.089, 4.243, 18.54], [7.646, 6.96, 24.509], [2.396, 4.48, 22.748], [4.074, 5.602, 20.904], [0.853, 5.837, 20.841], [4.244, 8.301, 20.498], [4.659, 7.082, 17.311], [0.648, 4.15, 24.562], [4.874, 6.86, 15.282], [5.895, 8.256, 24.139], [0.644, 10.843, 23.034], [5.736, 1.629, 20.324], [7.644, 4.15, 24.564], [7.532, 5.923, 20.865], [0.644, 9.404, 24.562], [9.393, 1.756, 22.552], [1.242, 8.331, 19.431], [5.991, 7.403, 20.459], [4.468, 4.757, 17.097], [10.315, 3.498, 17.581], [10.784, 4.479, 19.504], [7.588, 4.786, 19.188], [9.395, 8.256, 24.14], [9.396, 7.007, 22.555], [4.147, 6.96, 24.511], [5.895, 3.004, 24.139], [5.893, 1.755, 22.553], [0.645, 1.71, 24.506], [2.617, 7.242, 20.375], [7.644, 9.401, 24.564], [2.316, 0.576, 18.4], [5.893, 7.003, 22.556], [7.554, 4.577, 11.767], [9.395, 3.005, 24.138], [2.394, 8.257, 24.143], [0.562, 10.806, 20.953], [6.987, 10.443, 16.216], [0.646, 5.595, 23.04], [5.896, 9.726, 22.747], [4.146, 5.594, 23.038], [7.646, 1.709, 24.51], [7.617, 9.793, 18.042], [7.646, 5.592, 23.037], [2.394, 7.007, 22.558], [2.396, 3.005, 24.135], [7.647, 10.843, 23.036], [4.145, 4.151, 24.563], [6.328, 5.194, 14.237], [7.953, 4.262, 17.062], [4.685, 3.69, 14.881], [7.204, 0.424, 13.959], [3.254, 6.479, 18.638], [0.879, 9.217, 17.226], [3.488, 2.016, 12.708], [8.673, 6.006, 13.656], [0.649, 1.216, 16.311], [3.363, 2.56, 16.649], [6.033, 3.526, 19.574], [3.697, 3.957, 15.972], [9.388, 4.158, 16.528], [0.78, 6.0, 14.293], [7.577, 0.88, 20.944], [9.957, 5.478, 16.108], [5.041, 5.438, 12.45], [2.41, 4.66, 15.569], [9.56, 7.716, 20.136], [1.452, 8.039, 15.065], [9.252, 8.618, 17.814], [4.655, 10.548, 16.832]]}, "notes_on_the_results": {"known_limit": "Where our DFT code holds a lanthanide's 4f shell in the core, it uses pslibrary's PAW files with an added f projector. That projector was set by agreement with VASP, so a repeat in VASP isn't wholly independent. "}, "run_times": ["melt and quench of 2 cells with the learned potential PET-MAD, 64 runs (166 atoms): 2,110 to 5,185 s each on 4 vCPUs (AMD EPYC, Intel Xeon).", "r²SCAN relaxation in our DFT code, 127 runs (166 atoms): 153 to 1,042 s each on 16 vCPUs (AMD EPYC, Intel Xeon).", "HSE06 single point in our DFT code, 4 runs (166 atoms): 473 to 722 s each on 16 vCPUs (AMD EPYC)."]}